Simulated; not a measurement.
{"formula": "Sb2Se2S", "space_group": "R-3m", "property": "a calculation that gave no result", "of": {"calculation": "a search for hops in a learned potential", "settings": {"ion": "S", "by": "interstitial"}}, "method": {"name": "a search for hops in a learned potential, for the crystal as relaxed in r²SCAN+rVV10", "program": "UPET 0.3.1, and the DFT code"}, "notes": ["The remaining notes are on the crystal's structure and ground state.", "With spin–orbit coupling a gap in r²SCAN+rVV10 is usually too narrow, so it needn't be nearer the real one than the gap without."], "caution": "The crystal's structure or ground state is in some doubt; see the notes after the results.", "structure": {"cell": {"a": 3.984, "c": 28.56}, "sites": [["Sb", "6c", 0, 0, 0.395], ["Se", "6c", 0, 0, 0.2169], ["S", "3a", 0, 0, 0]], "relaxed_in": "r²SCAN+rVV10", "starting_structure": "a calculated one from the Alexandria database"}, "ground_state": {"method": "r²SCAN+rVV10", "program": "dft", "energy_above_hull_meV_per_atom": 24, "magnetic_order": "none"}, "notes_on_the_results": {"notes": ["No barrier is given for interstitial S, since the search in the learned potential failed to reach the saddle of a hop that may decide the barrier, and a second search, in PET-OMat, gave no sound path either. So DFT had no sound path to calculate. The search ran in the learned potential PET-MAD, in a supercell of 80 atoms that repeats every 13.2 Å, with the crystal's lattice held. The interstitial and its saddles were then relaxed again in a cell of 320 atoms (20.7 Å), whose energies are given. The potential has no notion of charge. The interstitial can rest in several forms. Form A is at (0.00, 0.31, 0.20), with 1 Se at 2.22 Å and 1 Sb at 2.47 Å (1 atom of Se has moved 1.0 Å). Form B, which is 0.56 eV higher, is a pair of S atoms 2.03 Å apart that share one S site. Form C, which is 0.54 eV higher, is a pair of S atoms 2.02 Å apart that share one S site. Energies are counted from the interstitial's lowest form. The interstitial's lowest hops are one from form A to form A, of 1.25 Å along a, with its saddle at 0.04 eV; one from form A to form A, of 1.52 Å along a, at 0.52 eV; one from form B to form B, in which the interstitial only turns in place, 2 atoms moving by 0.76 and 0.76 Å, at 0.63 eV; one from form C to form B, in which the interstitial only turns in place, 2 atoms moving by 1.07 and 1.06 Å, at 0.71 eV; one from form C to form C, in which the interstitial only turns in place, 2 atoms moving by 1.04 and 0.99 Å, at 0.71 eV. Of 40 candidate hops, 26 were followed to a saddle, and 14 of those proved to be several hops in a row. The search dropped 2 of the 40 beforehand, for lying over about 5 eV halfway or for sliding to another resting place. As the potential relaxes them, without DFT, the hops that it followed to a saddle cross the crystal in the ab plane at 1.01 eV, which is at best an upper limit. That figure doesn't count as a value. Halfway along, and roughly relaxed by the potential in the smaller cell, one hop whose saddle wasn't reached lies at 0.98 eV. The search broke down there, so that is no result. Its band had its highest image at 1.08 eV when given up, which is no result either. The search was then repeated with PET-OMat as the potential. As the potential relaxes them, without DFT, the hops that it followed to a saddle cross the crystal in the ab plane at 0.96 eV, which is at best an upper limit. That figure doesn't count as a value. Every barrier, place, length and energy here, but the perfect crystal's, comes from structures that the learned potential relaxed and DFT didn't. Fixed settings of the search for hops, unless a run says otherwise: BFGS relaxes the defect's forms to 0.015 eV/Å or for 150 steps, whichever comes first. Each hop is first relaxed halfway along, in up to 5 of the roomiest ways past the atoms in between. Only hops that may bear on a barrier, and a few more, get a band, by one of those ways. Another way gets one only if its middle lies below that band's top, so a lower way can be missed. A band starts with 5 to 9 images between its ends, and has springs of 1 eV/Å² and the improved tangent. FIRE moves it to 0.3 eV/Å or for 25 steps, and then, with its top image climbing and looser limits for the others, to 0.04 eV/Å or for 80 steps. A band that passes a resting place is split there. A top image that hasn't settled is then moved on its own, by BFGS. A hop is given up if its ends relax to other places, if over 0.12 eV/Å is left on its top image, or if an atom jumps over 2.2 Å between images. In a larger cell BFGS relaxes each form and saddle to 0.01 eV/Å or for 110 steps, with a saddle kept from moving along its unstable mode, or along its band if none is found. It counts as lost there if its fastest atom's distance to one of its 4 nearest neighbours changes by over 0.3 Å. Any band still running 120 minutes into the search is stopped, and so is any relaxation at 180 minutes. Fixed settings of the denser bands in PET-MAD: up to 12 hops that still have no saddle, and may decide the easiest path or the barrier that was asked for, get such bands from two starts, and keep the lower. Those have 7 to 35 images between their ends, whatever number the run has set, and springs of 5 eV/Å². FIRE moves them whole for up to 250 steps, and only then do their top images climb, by BFGS. They are given up 220 minutes into the search, and in this potential the search's other two limits on time are 180 minutes longer than usual. Within one search, any second potential only recalculates the energies, with no atom moved, and its figures aren't given here.", "The remaining notes are on the crystal's structure and ground state.", "Learned potentials relaxed some other structures of this formula and put them higher, and DFT didn't calculate them, so one may still be lower.", "In r²SCAN+rVV10, a gap as narrow as this crystal's is often half the real one, or less."]}, "run_times": {"this_calculation": ["The learned potential PET-MAD, relaxations and nudged elastic bands for an interstitial's hops, then single points of the smaller cell in PET-OMat (81 atoms, at least 26 paths, minima and saddles relaxed again with 321 atoms): 4.4 h on 16 vCPUs (AMD EPYC).", "The learned potential PET-OMat, relaxations and nudged elastic bands for an interstitial's hops, then single points of the smaller cell in PET-MAD (81 atoms, at least 34 paths, minima and saddles relaxed again with 321 atoms): 2.5 h on 16 vCPUs (AMD EPYC).", "Together these used 110 vCPU-hours."]}}